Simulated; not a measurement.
{"formula": "BaHgPa2O7", "space_group": "I-4m2", "property": "relaxed structure and formation energy", "method": {"name": "r²SCAN", "program": "dft", "known_error": "On compounds of Pa to Cm in our tests, with or without rVV10, it missed over 50 measured formation enthalpies by 0.07 to 0.08 eV per atom and 147 volumes by 2.2% on average. Its competing phases and elements may have used any of our builds. Put on one zero, their energies agreed within 0.13 meV per atom in nine of ten, but about one magnetic run in fifty ended in another state."}, "notes": ["A learned potential took the relaxation's first steps, and DFT finished it. No distortion of lower symmetry was looked for, except any that an order of spins or orbitals brings, so the crystal may be unstable against one.", "The values with spin–orbit coupling rest on a further run, with no atom moved. All the others leave it out. With Pa to Cm we haven't tested the coupling's effect on the formation energy against measurement, and it can differ much between functionals and between programs.", "The hull is built from a list of measured and predicted phases of these elements, in the same method. Most of those were relaxed by a learned potential and then loosely by DFT, which in a few left the potential's cell as it was.", "In our tests the cohesive energies of Th to Cm missed by up to 1 eV per atom.", "A label such as O1 counts that element's sites, in the structure's order.", "Our list of phases has no other structure of this formula, so none was compared.", "Few compounds of Pa have been made, so a missing competing phase is likelier than usual.", "Protactinium has no stable isotope, so this crystal is radioactive.", "Where empty 5f levels set the gap, that in r²SCAN can be far narrower than a hybrid functional's, and we haven't tested it against measurement.", "With spin–orbit coupling a gap in r²SCAN is usually too narrow, so it needn't be nearer the real one than the gap without."], "structure": {"cell": {"a": 4.323, "c": 20.565}, "sites": [["Ba", "2a", 0, 0, 0], ["Hg", "2c", 0, 0.5, 0.25], ["Pa", "4e", 0, 0, 0.3908], ["O", "2b", 0, 0, 0.5], ["O", "4e", 0, 0, 0.2885], ["O", "4f", 0, 0.5, 0.095], ["O", "4f", 0, 0.5, 0.5925]], "relaxed_in": "r²SCAN", "before_relaxation": {"source": "a calculated one from the Alexandria database", "space_group": "I-4m2", "cell": {"a": 4.346, "c": 21.044}, "sites": [["Ba", "2a", 0, 0, 0], ["Hg", "2c", 0, 0.5, 0.25], ["Pa", "4e", 0, 0, 0.3924], ["O", "2b", 0, 0, 0.5], ["O", "4e", 0, 0, 0.292], ["O", "4f", 0, 0.5, 0.0939], ["O", "4f", 0, 0.5, 0.592]]}}, "values": {"formation_energy_eV_per_atom": -3.065, "energy_above_hull_meV_per_atom": 112, "cohesive_energy_eV_per_atom": 6.26, "band_gap_eV": 1.76, "gap_is_direct": false, "least_direct_gap_eV": 1.82, "density_g_per_cm3": 7.88, "volume_Å3_per_atom": 17.47, "magnetic_order": "none", "formation_energy_with_spin_orbit_eV_per_atom": -3.082, "band_gap_with_spin_orbit_eV": 1.44, "least_direct_gap_with_spin_orbit_eV": 1.48, "dimensions_of_bonding": 3, "is_polar": false, "nearest_neighbours_Å": {"Pa–O": 2.1, "Hg–O": 2.3, "Ba–O": 2.88}, "neighbours": {"Ba": "12 O (4 at 2.88, 4 at 2.91 and 4 at 3.06 Å) [BaO₁₂ cuboctahedron]", "Hg": "4 O at 2.30 Å [HgO₄, with angles of 97 and 140°]", "Pa": "6 O at 2.10 to 2.25 Å [PaO₆ octahedron, angles 81 to 99°]", "O1": "2 Pa at 2.25 Å (180° apart) and 4 Ba at 3.06 Å", "O2": "1 Pa at 2.10 Å and 2 Hg at 2.30 Å", "O3 and O4": "2 Pa at 2.18 to 2.19 Å (162 to 165° apart) and 2 Ba at 2.88 to 2.91 Å"}, "shortest_distances_of_other_pairs_Å": {"Hg–Pa": 3.61, "Ba–Pa": 3.79}, "lowest_mixture_of_other_formulas": [{"formula": "BaPa2O6", "space_group": "P-3m1", "share_of_atoms": 0.818, "formation_energy_eV_per_atom": -3.792, "structure_is_by_analogy": true}, {"formula": "HgO", "space_group": "Pnma", "share_of_atoms": 0.182, "formation_energy_eV_per_atom": -0.403, "structure_is_from": "the Materials Project"}], "energy_above_that_mixture_meV_per_atom": 112}, "notes_on_the_results": {"notes": ["Through its 12 O, Ba shares faces with 4 Ba and 8 Pa, and corners with 4 Ba. Through its 4 O, Hg shares corners with 4 Hg (Hg–O–Hg 140°) and 4 Pa. Through its 6 O, Pa shares faces with 4 Ba, and corners with 2 Hg and 5 Pa (Pa–O–Pa 162 to 180°).", "The formation energy is relative to bcc Ba, solid Hg, tetragonal Pa and O₂ molecules.", "No moments survive from a start with parallel spins.", "The band gap is indirect, from a point near k = (0.13, 0.13, 0) to Γ. At their nearest, the two edges' k-points lie 0.27 Å⁻¹ apart. The least direct gap lies at Γ. Here k is in the reciprocal axes of the conventional cell."]}, "run_times": {"relaxation_and_ground_state": ["The learned potential PET-MAD, first guess at the structure, which DFT may not use (11 atoms): 18 s on 4 vCPUs (AMD EPYC).", "r²SCAN single point, 3 runs (11 atoms): from 4 s (49 k-points) to 9 s (243 k-points) on 4 vCPUs (AMD EPYC), summing to 20 s.", "r²SCAN relaxation (11 atoms, 64 k-points, 6 steps): 9 s on 4 vCPUs (AMD EPYC).", "r²SCAN single point with band energies, 2 runs (11 atoms, 64 k-points): 6 s (bands at 16 k-points) and 8 s (bands at 47 k-points) on 4 vCPUs (AMD EPYC).", "r²SCAN+SOC single point with band energies, 2 runs (11 atoms, 49 k-points): 7 s (bands at 10 k-points) and 8 s (with a search for the band edges over many further k-points) on 16 vCPUs (AMD EPYC).", "Together these used 8.1 vCPU-minutes."]}}